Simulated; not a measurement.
{"formula": "Li4FeHfO6", "space_group": "C2", "property": "band gap", "method": {"name": "HSE06, without phonons or spin–orbit coupling, but for the values that name the coupling", "program": "dft", "known_error": "In our tests on 44 magnetic insulators of 3d metals, HSE06 missed the measured gap, mostly an edge of absorption, by 0.7 eV on average, and was usually too wide."}, "notes": ["Whether the gap is direct is judged in the zone of the magnetic cell, which is twice as large as the crystal's primitive cell and folds its bands.", "HSE06 can hold up moments and open a false gap in a compound that is really a metal, as many with one d electron or a mixed valence are.", "That is with the moments along c, and is only an estimate, since a magnet's band edges may be other states in the two methods.", "The remaining notes are on the crystal's structure and ground state.", "r²SCAN+U can choose the wrong magnetic order, or give one to a crystal that really has none."], "caution": "The crystal's structure or ground state is in some doubt; see the notes after the results.", "structure": {"cell": {"a": 5.111, "b": 9.076, "c": 5.07, "beta": 107.99}, "sites": [["Li", "2a", 0, 0, 0], ["Li", "2a", 0, 0.3096, 0], ["Li", "2a", 0, 0.682, 0], ["Li", "2b", 0, 0.1609, 0.5], ["Fe", "2b", 0, 0.8304, 0.5], ["Hf", "2b", 0, 0.5009, 0.5], ["O", "4c", 0.2303, 0.8319, 0.28], ["O", "4c", 0.2305, 0.6636, 0.7397], ["O", "4c", 0.2437, 0.9775, 0.7401]], "relaxed_in": "r²SCAN+U (U = 2.5 eV on Fe)", "starting_structure": "a calculated one from the Open Quantum Materials Database"}, "values": {"band_gap_eV": 1.56, "gap_type": "indirect", "least_direct_gap_eV": 1.86, "band_gap_with_spin_orbit_eV": 1.56, "sizes_of_the_largest_moments_within_atomic_spheres_μB": {"Fe": 3.32}}, "ground_state": {"method": "r²SCAN+U", "program": "dft", "energy_above_hull_meV_per_atom": 38, "band_gap_eV": 0.47, "band_gap_with_spin_orbit_eV": 0.47, "magnetic_order": "antiferromagnetic", "kind_of_order_is_decided_in_this_method": false}, "notes_on_the_results": {"notes": ["Spin–orbit coupling doesn't change the gap in r²SCAN+U on this structure, and so is taken not to change HSE06's.", "The remaining notes are on the crystal's structure and ground state.", "The magnetic order is undecided, since the lowest states are too close to rank with confidence.", "The gap depends on the order: in r²SCAN+U and on the same k-points, another state, with a net moment of 4.0 μB per formula unit, has a gap that is 0.23 eV narrower."]}, "run_times": {"this_property": ["HSE06 single point with band energies (24 atoms, 36 k-points, bands at 4 k-points, spin-polarised): 97 s on 16 vCPUs (Intel Xeon)."]}}